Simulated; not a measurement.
{"formula": "ReSi", "space_group": "P2_13", "property": "relaxed structure and ground state", "method": {"name": "BLYP", "program": "dft", "in_general": "The crystal is relaxed with density functional theory in a plane-wave PAW code, using BLYP, a GGA functional, with spin. DFT starts from a learned potential's guess (PET-MAD or PET-OMat) where that lies near the starting structure, and from the starting structure too where the guess goes far. A few collinear magnetic orders are tried wherever a moment survives, and the relaxation keeps the starting symmetry unless such an order lowers it. All this is at 0 K, for perfectly ordered crystals, without zero-point energy, spin–orbit coupling, a Hubbard U or long-range dispersion forces."}, "structure": {"cell": {"a": 4.878}, "sites": [["Re", "4a", 0.1219, 0.1219, 0.1219], ["Si", "4a", 0.408, 0.408, 0.408]], "relaxed_in": "BLYP", "starting_structure": "a measured one from the Crystallography Open Database", "before_relaxation": {"space_group": "P2_13", "cell": {"a": 4.775}, "sites": [["Re", "4a", 0.11, 0.11, 0.11], ["Si", "4a", 0.41, 0.41, 0.41]]}}, "values": {"volume_Å3_per_atom": 14.51, "density_g_per_cm3": 12.26, "formation_energy_eV_per_atom": -0.044, "band_gap_eV": 0.0, "magnetic_order": "none"}, "measured": ["Measured at an unlisted temperature: a = 4.775 Å (McNees and Searcy, Journal of the American Chemical Society 77, 5290, 1955; COD 4124670). The relaxed volume is 6.6% larger. In the measured cell, the relaxed fractional coordinates put every atom within 0.10 Å of its measured place."], "notes_on_the_results": {"notes": ["Relaxed ReSi: space group P2_13, 8 atoms in the primitive cell, 14.51 Å³ per atom, 12.26 g/cm³", "Neighbours: Re has 7 Si (1 at 2.42, 3 at 2.52 and 3 at 2.79 Å) and 6 Re at 2.99 Å. Si has 7 Re (1 at 2.42, 3 at 2.52 and 3 at 2.79 Å). The shortest Si–Si distance is 3.02 Å.", "Formation energy: −0.044 eV per atom, from hcp Re (space group P6_3/mmc) and Si (space group Fd-3m).", "Magnetism: no moments. No lower state came from starting with parallel or opposed spins.", "Band gap (BLYP): none, so it is a metal. The density of states at the Fermi level, averaged over about 0.1 eV, is 0.69 per eV per atom."]}, "run_times": {"this_calculation": ["BLYP single point, 9 runs: from 3 s to 8 s (both of those: 8 atoms, 250 k-points, spin-polarised, light settings) on 4 vCPUs (AMD EPYC), summing to 46 s.", "BLYP single point, 3 runs (16 atoms, 216 k-points, spin-polarised, light settings): 6 to 24 s each on 16 vCPUs, summing to 41 s.", "BLYP relaxation (8 atoms, 432 k-points, 6 steps): 8 s on 4 vCPUs (AMD EPYC).", "BLYP single point with band energies (8 atoms, 432 k-points, bands at 121 k-points): 9 s on 4 vCPUs (AMD EPYC).", "Together these used 15 vCPU-minutes."]}}